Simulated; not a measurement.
{"fragment": "RuCl2(CO)3", "formula": "RuC3O3Cl2", "covered_by": "Cl*, 5 in the cell, or 5.1 a nm²", "face": "CsCl-type RuSi(110)", "about": "Part of a network of reactions for the thermal atomic layer deposition of RuSi on itself. The slab was cut from the crystal at rev-vdW-DF2's lattice (a = 2.931 Å), and is 6.3 Å thick, with its lowest 50% of atoms held and Ru and Si outermost. In rev-vdW-DF2 it had the lowest surface energy of 8 endings of 5 low-index faces that aren't polar, each in its smallest cell, at chemical potentials midway between those of the film's equilibria with its two neighbouring solids. In rev-vdW-DF2's tests of this slab with Cl, CO and an adatom, a finer k-mesh than the energies' moved an energy of adsorption by up to 0.03 eV (1.5%), a wider cell (where the site was the same) by 0.02 eV (1.1%), and more held layers by 0.04 eV (2.2%), where the percentages are of those energies' mean size. The film is taken to be this form of the crystal, though it may grow in another, or be amorphous.", "method": "Plane-wave PAW DFT in our DFT code. rev-vdW-DF2 made the structures and vibrations, from starts that learned potentials proposed, and r²SCAN+rVV10, optB88-vdW and RPBE are single points on those structures. optB88-vdW is close kin to rev-vdW-DF2, so their agreement shows little. RPBE has no dispersion, so it binds large fragments too weakly, to the slab and to each other. A star marks what is adsorbed. Energies are electronic, with no zero-point energy unless they say so. PET-MAD ran with D3 dispersion. The slab is Ru32Si32, with its lowest 32 atoms held, in a cell of 0.97 nm² by 27.5 Å, with a dipole correction. Its k-mesh is 2×2 shifted for structures and 3×3 for energies, which are extrapolated from a Gaussian smearing of 0.2 eV. Each energy had a search for lower electronic states. rev-vdW-DF2's also tested for a magnet, and the other methods have spin only where it found one. In a bond or a structure the slab's atoms are marked (s) and the layer's (l), and z is from the slab's highest atom under the layer alone. Atoms count as bonded within 1.22 times the sum of their covalent radii plus 0.1 Å, and hollows of different stacking aren't told apart. Wavenumbers are with the slab held still, so by the reduced mass the stretch of a bond to one of its atoms is too low, by up to about half where that atom is much the lighter. The layer is held still too, so the stretch of a heavy atom's bond to one of its light atoms can be several times too low. The layer's copies are spectators, and whatever the equation names is added to them. Every structure has that same count, which stay whole on the slab but are arranged anew, and its energy is taken against the layer alone, as its own search arranged it, which needn't be the lowest way. What is added can squeeze the spectators into the rest of a small cell, which can cost more than on a wide face at this coverage. Only a metal atom that is added, bare or in a complex, may bond to spectators, and not if one of its ligands is their like. Any other bond to one counts as another species, and so as another step. Whether such a layer would form, or last at a process's temperature, isn't tested here.", "the_layer_alone_in_rev-vdW-DF2": {"copies_by_their_bonds": {"Cl to 2 Ru and 1 Si": 3, "Cl to 1 Ru and 1 Si": 2}}, "known_errors": ["Against 9 binding energies of H, O and small molecules on Ru, Rh and Ir, derived from measurements, the mean absolute error was 0.33 eV (29% of the mean size) in rev-vdW-DF2, 0.49 (43%) in r²SCAN+rVV10, 0.33 (29%) in optB88-vdW and 0.29 (25%) in RPBE. In rev-vdW-DF2, all of them were too strong. RPBE's error is mostly that of NH₃ and two alkanes, which it binds too weakly or not at all. In rev-vdW-DF2, 7 differences between them of over 0.2 eV (0.61 on average) were 25% off, and 100% had the right sign. So rev-vdW-DF2 missed our pass mark (0.2 eV and 25%, with differences under 50% off and 85% right in sign). Trends between faces are barely tested. No measured case had a halogen, a precursor or a large ligand, or was on Mo or a compound.", "In all 26 whole reactions that were checked against tabulated enthalpies (of metal halides, carbonyls and RuO₄), all four methods put the way from the gaseous precursor to the film too far uphill, by a mean 1.6 to 1.9 eV a molecule (47% to 57% of the mean size). Their spread doesn't show this error, and how it's shared among the steps is unknown.", "That check is of clean faces. Among spectators only two values were checked, water's binding among O on Ru and CO's barrier to burning among O on Rh (with 0.44 of a layer, against the measured 0.5), and the mean absolute error was 0.18 eV (20% of the mean size) in rev-vdW-DF2, 0.33 (37%) in r²SCAN+rVV10, 0.18 (21%) in optB88-vdW and 0.27 (30%) in RPBE. These are too few for a pass.", "A lower arrangement may exist. A fragment that is no step's reactant has seldom had such a start.", "Of 161 random states and tops on covered faces, a search twice as long from another seed found one lower by over 0.1 eV for 29 (18%), by 1.12 eV at most, and only a higher one for 25. It found one for 1 of the 2 that had none.", "In 14 random cases with no spin in the narrower cells, VASP's r²SCAN+rVV10 gave the saddles' heights over their two ends within 0.008 eV of this program's on average (1.0% of their mean size), and 0.04 eV at worst."], "search": "The learned potential PET-MAD relaxed 56 starts, and then 32 changes to the lowest. The starts brought the free molecule down onto the layer or into a hole in it, or took its poses from the clean face, so a lower form may lie behind a barrier. Some were set aside, as it bonded to a spectator (9 starts). Another learned potential relaxed the lowest again. DFT relaxed 6 of the proposed structures.", "reaction": "RuCl2(CO)3(g) → RuCl2(CO)3*", "its_energy_eV": {"covered": {"rev-vdW-DF2": -2.06, "r²SCAN+rVV10": -2.04, "optB88-vdW": -2.26, "RPBE": 0.57, "range": "2.83 eV, 163% of their mean size (0.22 eV without RPBE)", "signs": "differ, but only by RPBE's"}, "clean": {"rev-vdW-DF2": -3.15, "r²SCAN+rVV10": -3.37, "optB88-vdW": -3.1, "RPBE": -1.18}}, "rise_from_the_clean_face_eV": {"rev-vdW-DF2": 1.09, "r²SCAN+rVV10": 1.33, "optB88-vdW": 0.84, "RPBE": 1.75, "range": "0.91 eV, 73% of their mean size (0.49 eV without RPBE)", "signs": "agree"}, "entrance": "PET-MAD pressed the molecule through the layer onto the slab and lifted it off in several ways, and DFT relaxed only the highest point of the lowest one or two, with the height of its centre held and springs that keep its bonds from stretching far, which can raise it. A point whose layer then moved by over 0.8 Å is passed over, so the easiest way in may be lower. It lay 3.8 Å from the slab, and at -0.12 eV against the free molecule in rev-vdW-DF2. So no clear barrier over the gas was seen, but the potential may hide one further in. The layer moved by up to 0.4 Å in that relaxation, so a point further in may lie higher.", "in_rev-vdW-DF2": {"bonded": "Ru to 2 Ru and 1 Si; C to 1 Ru; Cl to 1 Ru (×2)", "bonded_on_the_clean_face": "Ru to 2 Ru and 1 Si; C to 1 Ru (×2); Cl to 1 Ru (×2)", "bonds_to_the_slab_Å": {"Ru1–Si(s)": [2.5], "Ru1–Ru(s)": [2.93, 3.13], "C2–Ru(s)": [2.15], "Cl8–Ru(s)": [2.53], "Cl9–Ru(s)": [2.53]}, "own_bonds_Å": {"Ru1–C2": 2.01, "C2–O3": 1.18, "Ru1–C4": 1.95, "C4–O5": 1.14, "Ru1–C6": 1.9, "C6–O7": 1.16, "Ru1–Cl8": 2.46, "Ru1–Cl9": 2.52}, "bader_charge_e": -0.7, "bader_charges_e": {"Ru1": 0.69, "C2": 0.78, "O3": -1.09, "C4": 1.03, "O5": -1.07, "C6": 0.9, "O7": -1.09, "Cl8": -0.42, "Cl9": -0.45}, "work_function_eV": {"the_layer_alone": 5.46, "with_it": 5.86}, "wavenumbers_cm-1": "53 56 94 102 104 122 139 151 153 180 196 207 224 252 286 364 372 415 424 449 474 495 525 556 1803 1965 2062", "to_the_nearest_spectators_Å": ["O3–Cl(l) 3.00", "Cl8–Cl(l) 3.09", "Cl9–Cl(l) 3.12"], "structure_Å": "Ru1 0.00 0.00 2.19; C2 -0.11 2.00 2.10; O3 0.01 2.90 2.85; C4 0.23 0.06 4.12; O5 0.36 0.13 5.25; C6 -1.86 -0.12 2.53; O7 -2.89 -0.12 3.06; Cl8 2.44 0.26 2.11; Cl9 0.74 -2.40 2.21; Si(s) 0.57 -0.58 -0.18; Ru(s) -0.28 1.88 -0.04; Ru(s) -1.95 -0.49 -0.22; Ru(s) 3.14 -0.56 -0.17; Ru(s) 1.44 -2.95 -0.16; Cl(l) 2.68 3.93 1.95; Cl(l) 5.13 1.79 2.18; Cl(l) 0.81 -5.52 2.04"}, "doubts": ["Some of these results are doubtful; see the notes after them."], "notes_on_the_results": {"doubts": ["RuCl2(CO)3*, with the layer, moves an atom of the slab by about 0.76 Å, so it doesn't simply lie on the face as that was cut.", "In rev-vdW-DF2 1 of 6 starts of RuCl2(CO)3* didn't stay as they were. The lowest of those bonded to a spectator, or changed or pushed off one, 0.59 eV above the given state."]}, "run_times": ["a search for a fragment's layers with the learned potential PET-MAD (80 atoms): 1,948 s on 16 vCPUs (AMD EPYC).", "anneals by molecular dynamics, and relaxations with a learned potential, and not DFT (69 atoms): 98 s on one shared H100.", "relaxations with a learned potential, and not DFT, 2 runs (69 to 78 atoms): 1 to 3 s each on one shared H100.", "rev-vdW-DF2 relaxation of a slab in our DFT code, 11 runs (69 to 78 atoms): 47 to 832 s each on 16 vCPUs (AMD EPYC, Intel Xeon).", "rev-vdW-DF2 single point on a slab in our DFT code, with a search for lower electronic states, 6 runs (69 to 78 atoms): 17 to 323 s each on 16 vCPUs (AMD EPYC, Intel Xeon).", "a search for a fragment's poses with the learned potential PET-MAD (73 atoms): 981 s on 16 vCPUs (AMD EPYC).", "a search for a fragment's poses among spectators with the learned potential PET-MAD (78 atoms): 731 s on 16 vCPUs (Intel Xeon).", "r²SCAN+rVV10 single point on a slab in our DFT code, with a search for lower electronic states, 3 runs (69 to 78 atoms): 114 to 465 s each on 16 vCPUs (AMD EPYC, Intel Xeon).", "optB88-vdW single point on a slab in our DFT code, with a search for lower electronic states, 3 runs (69 to 78 atoms): 37 to 86 s each on 16 vCPUs (AMD EPYC, Intel Xeon).", "RPBE single point on a slab in our DFT code, with a search for lower electronic states, 3 runs (69 to 78 atoms): 36 to 112 s each on 16 vCPUs (AMD EPYC, Intel Xeon).", "rev-vdW-DF2 force constants of an adsorbate by finite differences in our DFT code, 2 runs (78 atoms): 398 to 621 s each on 16 vCPUs (AMD EPYC, Intel Xeon).", "rev-vdW-DF2 relaxation with a molecule's height held in our DFT code, with the learned potential PET-MAD choosing the steps, 2 runs (78 atoms): 185 to 203 s each on 16 vCPUs (Intel Xeon)."]}